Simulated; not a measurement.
{"property": "hyperfine couplings of a paramagnetic defect, as ESR and ENDOR would see them", "host": "orthorhombic Si₂N₂O", "formula": "Si2N2O", "defect": "N on a site of O next to a vacancy of O", "symbol": "N_O–v_O", "charge": 0, "spin_S": "1/2", "method": "Every coupling is calculated by DFT, and not measured, in the plane-wave PAW program VASP 6.6.1 (a patched build), with the tensors as in Szász, Hornos, Marsman and Gali (Phys. Rev. B 88, 075202). Each is under its method's name: the screened hybrid HSE06; DD-PBE0, an unscreened hybrid with a share of 1/ε∞ = 0.311 of exact exchange (with ε∞ from r²SCAN in our DFT code); the meta-GGA r²SCAN; or the GGA PBEsol. With less exact exchange a trapped carrier tends to spread further. The cell has 160 sites, on r²SCAN's lattice from our DFT code, with the Γ point alone, a cutoff of 400 eV and the PAW files N, O and Si_GW. The starting structure and the spin came from an earlier search over sites, shapes and spins, in r²SCAN and HSE06 in our DFT code. HSE06 relaxed it at that spin, aiming at forces under 0.05 eV/Å. Each method was then made self-consistent at that one structure and spin, from HSE06's orbitals. The contact term includes VASP's perturbative term for the core's polarisation at N and O, which VASP finds with a GGA's potential in every method. It leaves out the frozen core's polarisation at Si. The calculation is scalar-relativistic, with no spin–orbit coupling, and so has no g shift and no orbital term. It has no vibrations either. Nuclear spins, moments and abundances are from EasySpin's table, after Stone (IAEA INDC(NDS)-0658 and 0650).", "lab_check": "For nuclei other than transition-metal guests' own, the method passed its check against 73 measured couplings of 45 centres: HSE06's median error in a coupling's size was 7%, with 65 within 30%. DD-PBE0's was 7%, r²SCAN's 10% and PBEsol's 19%. HSE06's median error in 16 measured quadrupole couplings' sizes was 8%, and 58 of 71 centres had the point group of their source's model. Signs weren't checked, and many of the measured values were read from abstracts or from others' tables. Another 8 measured centres have no finished calculation.", "known_error": "In tests in HSE06 on a few centres, the largest coupling of the atom with the most spin changed by up to 7% in a cell twice as large (5 centres, in SiC, AlN, Si₃N₄ and HfO₂), by up to 3% with a higher cutoff and finer grids (9 centres), and by under 1% when relaxed further (10). In the first two of those tests, weaker couplings changed by up to 11% and 6%. All of those were at the Γ point. For five more centres in smaller cells of InGaZnO₄, In₂O₃ and ZnO, three of them at a mean-value point, the higher cutoff and finer grids changed none by over 4%. In narrower gaps the spin reaches further, and the errors are larger: for Se⁺ in Si, in PBEsol, 512 sites on a mesh changed the nearest Si's coupling by about 20%, and a weaker one by over a factor of two. Each PAW file was tested on a few small radicals or free ions, against all-electron X2C in PySCF in the same functional, with the coupling's operator by our own code. Each isotope below has VASP's error in a for the worst test with s-like spin, and for the worst with pure p or d spin, whose a comes from polarisation alone, where there was such a test. Those errors are percentages of the all-electron HSE06 value, and a positive one lies on the side away from zero. With p or d spin, much of r²SCAN's and PBEsol's difference from HSE06 in a is this error in the core's treatment, so b and the atoms' spins compare the functionals more fairly. The field gradients weren't tested in that way. Quadrupole couplings of B, Zn, Ga, Ge and In may be somewhat off. Searching 61 defects again, with three times the random moves, found a lower state at 7 of their 183 stable charges (4%).", "definitions": "Couplings are for H = S·A·I, with the state's whole spin S, and include the sign of the isotope's magnetic moment. The isotropic part a is the contact term. The axial part b is half of the dipolar principal value of largest size, so an axial tensor has a + 2b along its axis and a − b across it. At g = 2, 28.0 MHz splits a line by 1 mT. Vzz is the electric field gradient's principal value of largest size, and η is |Vxx − Vyy|/|Vzz|. In the methods other than HSE06, b and Vzz are from the principal values whose axes lie nearest to HSE06's. An atom's spin is the net spin, in electrons, of all the space that is nearer to it than to any other atom, so a vacancy's is shared among its neighbours. The parts by angular momentum are those within its PAW sphere, which misses much of a diffuse orbital and can take in some of a neighbour's. Places are in Å from the defect's middle. They and the axes are in the Cartesian frame of the primitive cell below. A small v is a vacancy.", "structure_in_HSE06": {"in_words": "One N lies on a 2-fold site of O, with 2 Si at 1.69 Å. A 2-fold site of O is empty, 3.16 Å from the N. Of the host's other atoms, these have drawn together: Si–Si from 3.14 to 2.62 Å. A host's atom between the sites, with an empty site beside it, has sometimes just swung aside, with its bonds whole.", "atoms_as_element_x_y_z_spin": ["N 0.00 -1.12 -1.12 0.82", "Si -1.31 0.76 0.85 0.00", "Si 1.31 0.76 0.85 0.00", "Si -1.62 -0.87 -1.55 0.00", "Si 1.62 -0.87 -1.56 0.00"]}, "spin_on_all_atoms_by_element": {"HSE06": {"N": 0.98, "O": 0.01, "Si": 0.01}, "DD-PBE0": {"N": 0.99, "O": 0.01, "Si": 0.01}, "r²SCAN": {"N": 0.99, "O": 0.01, "Si": 0.0}, "PBEsol": {"N": 0.96, "O": 0.02, "Si": 0.01}}, "isotopes": {"¹⁴N": {"I": "1", "γ/2π_MHz/T": 3.078, "Q_barn": 0.02044, "natural_abundance_percent": 99.632, "tests_on_radicals": {"with s-like spin": {"all_electron_a_in_HSE06_MHz": 127, "VASP's_error_percent": {"HSE06": 2, "r²SCAN": 13, "PBEsol": 5}}, "with pure p spin": {"all_electron_a_in_HSE06_MHz": 26.2, "VASP's_error_percent": {"HSE06": 6, "r²SCAN": 67, "PBEsol": 22}}, "VASP's_error_in_b_in_HSE06_percent": 3}}, "²⁹Si": {"I": "1/2", "γ/2π_MHz/T": -8.465, "natural_abundance_percent": 4.6832, "tests_on_radicals": {"with s-like spin": {"all_electron_a_in_HSE06_MHz": -416, "VASP's_error_percent": {"HSE06": 1, "r²SCAN": -5, "PBEsol": 2}}, "with pure p spin": {"all_electron_a_in_HSE06_MHz": -145, "VASP's_error_percent": {"HSE06": 3, "r²SCAN": -15, "PBEsol": 8}}, "VASP's_error_in_b_in_HSE06_percent": -1}}, "¹⁷O": {"I": "5/2", "γ/2π_MHz/T": -5.774, "Q_barn": -0.0256, "natural_abundance_percent": 0.038, "tests_on_radicals": {"with s-like spin": {"all_electron_a_in_HSE06_MHz": -275, "VASP's_error_percent": {"HSE06": 3, "r²SCAN": 15, "PBEsol": 6}}, "with pure p spin": {"all_electron_a_in_HSE06_MHz": -58.8, "VASP's_error_percent": {"HSE06": 5, "r²SCAN": 69, "PBEsol": 19}}, "VASP's_error_in_b_in_HSE06_percent": 2}}}, "about_the_shells": "No symmetry was imposed on the runs. The approximate point group has those of the crystal's operations that keep the nearby atoms within 0.07 Å (0.2 Å in a flexible network, if its bonds match), and the main spins and their couplings within 15%, in HSE06 or on a mesh if one was run. Spins and tensors are averaged over it, since the supercell and its k-point often have less symmetry than the defect. Where they split like nuclei by more than that, the group found is too low. A shell is the nuclei of one element that lie about as far from the defect's middle and whose principal values match within about 5% of the largest, by symmetry or by chance. Its values are their mean, and its place, neighbours and axis are those of one of them. Only the defect's own atoms, those with the most spin and the most strongly coupled are given, and none that lies nearly as close to the defect's image in the next cell. The values are for one frozen structure, whose spin can be gathered on fewer atoms than ESR finds. A real centre that hops or tunnels between like distortions shows their average, and one on another of the host's sites may differ.", "approximate_point_group": "Cs", "shells": [{"nucleus": "¹⁴N", "count": 1, "role": "the defect's own and the one with the most spin in HSE06", "place_Å": "0.00 -1.12 -1.12", "neighbours": "2 Si at 1.69 Å", "spin_on_each_atom": {"HSE06": 0.817, "DD-PBE0": 0.837, "r²SCAN": 0.782, "PBEsol": 0.677}, "spin_in_its_sphere_in_HSE06": {"s": 0.02, "p": 0.519}, "isotropic_a_MHz": {"HSE06": 27.3, "DD-PBE0": 28.6, "r²SCAN": 49.0, "PBEsol": 19.7}, "core's_part_of_a_in_HSE06_MHz": -37.5, "axial_b_MHz": {"HSE06": 37.7, "DD-PBE0": 38.5, "r²SCAN": 36.8, "PBEsol": 31.0}, "principal_values_in_HSE06_MHz": [103, -11.2, -9.64], "axis_of_b_in_HSE06": "0.00 1.00 -0.01", "quadrupole_coupling_eQVzz/h_MHz": {"HSE06": 5.33, "DD-PBE0": 5.47, "r²SCAN": 5.07, "PBEsol": 4.16}, "η_in_HSE06": 0.44}, {"nucleus": "²⁹Si", "count": 2, "place_Å": "-1.62 -0.87 -1.55", "from_the_nearest_atom_with_the_most_spin_Å": 1.69, "neighbours": "4 N at 1.69 to 1.73 Å", "spin_on_each_atom": {"HSE06": 0.001, "DD-PBE0": 0.001, "r²SCAN": -0.003, "PBEsol": 0.001}, "spin_in_its_sphere_in_HSE06": {"s": -0.004, "p": -0.009, "d": 0.007}, "isotropic_a_MHz": {"HSE06": 32.2, "DD-PBE0": 33.7, "r²SCAN": 33.0, "PBEsol": 25.0}, "axial_b_MHz": {"HSE06": -1.1, "DD-PBE0": -1.09, "r²SCAN": -0.9, "PBEsol": -1.1}, "principal_values_in_HSE06_MHz": [33.9, 32.7, 30.0], "axis_of_b_in_HSE06": "0.92 0.27 0.29"}, {"nucleus": "¹⁴N", "count": 2, "place_Å": "-1.89 0.66 -0.80", "from_the_nearest_atom_with_the_most_spin_Å": 2.62, "neighbours": "3 Si at 1.72 to 1.75 Å", "spin_on_each_atom": {"HSE06": 0.056, "DD-PBE0": 0.051, "r²SCAN": 0.065, "PBEsol": 0.083}, "spin_in_its_sphere_in_HSE06": {"s": 0.004, "p": 0.04}, "isotropic_a_MHz": {"HSE06": 8.89, "DD-PBE0": 9.09, "r²SCAN": 10.2, "PBEsol": 8.39}, "core's_part_of_a_in_HSE06_MHz": -2.95, "axial_b_MHz": {"HSE06": 3.2, "DD-PBE0": 2.97, "r²SCAN": 3.72, "PBEsol": 4.35}, "principal_values_in_HSE06_MHz": [15.3, 5.75, 5.63], "axis_of_b_in_HSE06": "0.90 -0.25 -0.36", "quadrupole_coupling_eQVzz/h_MHz": {"HSE06": -1.95, "DD-PBE0": -2.0, "r²SCAN": -1.77, "PBEsol": -1.57}, "η_in_HSE06": 0.33}, {"nucleus": "²⁹Si", "count": 2, "place_Å": "2.84 1.89 -1.55", "from_the_nearest_atom_with_the_most_spin_Å": 4.16, "neighbours": "1 O at 1.63 Å and 3 N at 1.72 Å", "spin_on_each_atom": {"HSE06": 0.004, "DD-PBE0": 0.004, "r²SCAN": 0.004, "PBEsol": 0.005}, "spin_in_its_sphere_in_HSE06": {"s": 0.001, "p": 0.001, "d": 0.001}, "isotropic_a_MHz": {"HSE06": -6.3, "DD-PBE0": -6.04, "r²SCAN": -6.56, "PBEsol": -6.85}, "axial_b_MHz": {"HSE06": -0.82, "DD-PBE0": -0.79, "r²SCAN": -0.87, "PBEsol": -0.89}, "principal_values_in_HSE06_MHz": [-7.94, -5.56, -5.4], "axis_of_b_in_HSE06": "0.22 0.75 -0.62"}, {"nucleus": "¹⁴N", "count": 2, "place_Å": "-2.53 -2.12 -0.81", "from_the_nearest_atom_with_the_most_spin_Å": 2.74, "neighbours": "3 Si at 1.72 to 1.73 Å", "spin_on_each_atom": {"HSE06": 0.029, "DD-PBE0": 0.026, "r²SCAN": 0.037, "PBEsol": 0.051}, "spin_in_its_sphere_in_HSE06": {"s": 0.001, "p": 0.021}, "isotropic_a_MHz": {"HSE06": 1.53, "DD-PBE0": 1.71, "r²SCAN": 2.16, "PBEsol": 0.82}, "core's_part_of_a_in_HSE06_MHz": -1.67, "axial_b_MHz": {"HSE06": 1.84, "DD-PBE0": 1.68, "r²SCAN": 2.29, "PBEsol": 2.82}, "principal_values_in_HSE06_MHz": [5.22, -0.37, -0.25], "axis_of_b_in_HSE06": "0.99 -0.12 -0.02", "quadrupole_coupling_eQVzz/h_MHz": {"HSE06": -2.05, "DD-PBE0": -2.1, "r²SCAN": -1.88, "PBEsol": -1.73}, "η_in_HSE06": 0.05}, {"nucleus": "¹⁷O", "count": 2, "place_Å": "-4.43 1.53 -1.32", "from_the_nearest_atom_with_the_most_spin_Å": 5.17, "neighbours": "2 Si at 1.63 Å", "spin_on_each_atom": {"HSE06": 0.002, "DD-PBE0": 0.002, "r²SCAN": 0.003, "PBEsol": 0.005}, "spin_in_its_sphere_in_HSE06": {"p": 0.002}, "isotropic_a_MHz": {"HSE06": -2.4, "DD-PBE0": -2.19, "r²SCAN": -3.16, "PBEsol": -3.69}, "core's_part_of_a_in_HSE06_MHz": 0.24, "axial_b_MHz": {"HSE06": -0.41, "DD-PBE0": -0.36, "r²SCAN": -0.53, "PBEsol": -0.77}, "principal_values_in_HSE06_MHz": [-3.22, -2.02, -1.97], "axis_of_b_in_HSE06": "0.78 -0.43 0.45", "quadrupole_coupling_eQVzz/h_MHz": {"HSE06": -5.48, "DD-PBE0": -5.52, "r²SCAN": -5.23, "PBEsol": -5.17}, "η_in_HSE06": 0.06}, {"nucleus": "²⁹Si", "count": 2, "place_Å": "-1.31 0.76 0.85", "from_the_nearest_atom_with_the_most_spin_Å": 3.02, "neighbours": "3 N at 1.75 to 1.77 Å", "spin_on_each_atom": {"HSE06": -0.002, "DD-PBE0": -0.002, "r²SCAN": -0.002, "PBEsol": -0.001}, "spin_in_its_sphere_in_HSE06": {"p": -0.001}, "isotropic_a_MHz": {"HSE06": 2.42, "DD-PBE0": 2.01, "r²SCAN": 3.54, "PBEsol": 4.39}, "axial_b_MHz": {"HSE06": -0.5, "DD-PBE0": -0.51, "r²SCAN": -0.5, "PBEsol": -0.41}, "principal_values_in_HSE06_MHz": [3.09, 2.76, 1.42], "axis_of_b_in_HSE06": "-0.55 0.51 0.66"}, {"nucleus": "²⁹Si", "count": 2, "place_Å": "2.89 -3.63 -1.56", "from_the_nearest_atom_with_the_most_spin_Å": 3.85, "neighbours": "1 O at 1.62 Å and 3 N at 1.72 to 1.73 Å", "spin_on_each_atom": {"HSE06": 0.0, "DD-PBE0": 0.0, "r²SCAN": 0.0, "PBEsol": 0.001}, "isotropic_a_MHz": {"HSE06": 1.31, "DD-PBE0": 1.27, "r²SCAN": 1.75, "PBEsol": 1.69}, "axial_b_MHz": {"HSE06": -0.3, "DD-PBE0": -0.3, "r²SCAN": -0.32, "PBEsol": -0.32}, "principal_values_in_HSE06_MHz": [1.63, 1.59, 0.7], "axis_of_b_in_HSE06": "0.83 -0.54 -0.11"}], "agreement_between_methods": {"about": "Each is against HSE06. The overlap is 1 − Σ|s − s′|/Σ(|s| + |s′|) over all atoms, and is 1 where their spins are the same. The counts and the mean are over the shells above that have a principal value of 5 MHz or more in HSE06, and the mean is of the changes' sizes, in the principal value whose axis lies nearest to that of HSE06's largest.", "DD-PBE0": {"overlap_of_the_atoms'_spins": 0.98, "shells_with_the_same_sign_of_a": "5 of 5", "same_strongest_shell": true, "mean_change_in_the_largest_principal_value_percent": 3}, "r²SCAN": {"overlap_of_the_atoms'_spins": 0.96, "shells_with_the_same_sign_of_a": "5 of 5", "same_strongest_shell": true, "mean_change_in_the_largest_principal_value_percent": 14}, "PBEsol": {"overlap_of_the_atoms'_spins": 0.86, "shells_with_the_same_sign_of_a": "5 of 5", "same_strongest_shell": true, "mean_change_in_the_largest_principal_value_percent": 17}}, "host_crystal": {"space_group": "Cmc2_1", "primitive_cell_Å": ["0.0000 0.0000 4.8559", "4.4423 2.7505 0.0000", "-4.4423 2.7505 0.0000"], "supercell_matrix": [[-2, 2, 1], [-2, -2, -1], [0, -2, 1]], "nearest_image_Å": 13.5}, "run_times": ["a rough start in PBEsol or PBEsol+U, an HSE06 relaxation, and the couplings in HSE06 and then in the three other methods, in VASP (159 atoms): 3,806 s on 16 vCPUs (AMD EPYC)."]}